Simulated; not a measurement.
{"material": "amorphous Ga₀.₉Hf₀.₁O₁.₅₅ on Ge₇Sn", "family": "amorphous insulators on silicon, germanium and other cubic channels", "design": {"channel": "Ge7Sn", "host": "Ga", "guest": "Hf", "share": 0.1, "nitrogen": 0}, "what": "one cell of amorphous Ga₀.₉Hf₀.₁O₁.₅₅", "formula": "Ga42Hf5O73", "method": "Quenched from the melt with the learned potential PET-MAD, which also gave the vibrations, and relaxed with its cell in r²SCAN (our DFT code). The gap with vibrations is from one snapshot, so its difference from the gap at rest is noisy. A gap is at Γ. It passes over one filled level for every 20 anions, and up to as many empty ones that are spread over fewer than ten atoms. The optical permittivity is from r²SCAN in VASP.", "check_against_measurements": {"summary": "This method failed its check, against internal photoemission from one group on 12 channels and photoemission from seven groups on silicon. Between channels, a change in the insulator's conduction edge over the channel's valence edge was 0.68 eV off (root mean square), where 0.5 was allowed and predicting no change gives 0.70. A change of insulator was 0.69 eV off for electrons, against 0.64, and 0.87 for holes, against 0.92. Without silica, both were about twice as far off as predicting no change. Against internal photoemission, the conduction edges of insulators other than silica lay 0.5 eV too low on silicon, on average, and 0.5 eV too high on germanium. Barriers for holes were 0.7 eV too high on average, and Al₂O₃'s and HfO₂'s on silicon 0.9 to 2.3 eV too high. Nine of the alloy channels weren't compared, SiGe among them. The channel's gap, which the barrier for electrons subtracts, is unchecked, as are the density, the permittivity and the bonds.", "properties": {}}, "caveats": ["By our own rule, a cell is partly crystallised if its cations' strongest Bragg peak is over half a perfect crystal's. Glassy ones have 0.15 to 0.4 of it, and some lie between.", "The hybrid's gaps of these glasses can miss those of real films by about 2 eV either way. Silica's is 9.9 eV against a measured 8.9 (Afanas'ev and Stesmans, 2000)."], "quench_ps": 15.0, "partly_crystallised": false, "density_g_cm3": 5.642, "optical_permittivity_zz": 3.532, "gap_ev": {"r2scan": 2.846, "hse06": 3.984, "dielectric_dependent_pbe0": 5.059, "dielectric_dependent_pbe0_with_vibrations": 4.903}, "cations": {"Ga": {"anions_around": 4.595, "median_bond_angstrom": 1.888}, "Hf": {"anions_around": 6.2, "median_bond_angstrom": 2.131}}, "largest_force_left_ev_angstrom": 0.276, "structure_from_learned_potential": {"lattice_angstrom": [[11.332, 0.0, 0.0], [0.0, 11.332, 0.0], [0.0, 0.0, 11.332]], "sites_fractional": [["O", 0.8927, 0.8159, 0.0374], ["O", 0.7537, 0.0819, 0.8801], ["O", 0.703, 0.9831, 0.2557], ["O", 0.8227, 0.4065, 0.1449], ["Ga", 0.5428, 0.2563, 0.3091], ["O", 0.4325, 0.8408, 0.1023], ["Ga", 0.6888, 0.8959, 0.6269], ["O", 0.7609, 0.4697, 0.8438], ["Ga", 0.4343, 0.0143, 0.6487], ["O", 0.1541, 0.1752, 0.3236], ["O", 0.7233, 0.2642, 0.685], ["O", 0.3808, 0.2527, 0.3001], ["Ga", 0.3593, 0.9835, 0.0541], ["O", 0.9052, 0.6999, 0.5016], ["Ga", 0.5002, 0.7347, 0.5279], ["O", 0.8999, 0.7524, 0.2849], ["Ga", 0.9823, 0.4168, 0.1089], ["Ga", 0.8769, 0.0096, 0.7988], ["Ga", 0.2527, 0.1675, 0.6425], ["Ga", 0.6461, 0.1492, 0.7792], ["Ga", 0.8961, 0.8564, 0.4114], ["O", 0.8498, 0.0832, 0.0959], ["Ga", 0.8965, 0.5252, 0.7528], ["Ga", 0.7802, 0.1293, 0.2339], ["O", 0.1146, 0.826, 0.7358], ["Ga", 0.6165, 0.9698, 0.3983], ["Ga", 0.7597, 0.6197, 0.5152], ["O", 0.0899, 0.969, 0.1407], ["Ga", 0.9532, 0.9612, 0.0655], ["O", 0.1857, 0.2705, 0.756], ["O", 0.3039, 0.0845, 0.1671], ["Ga", 0.3922, 0.7665, 0.2524], ["O", 0.4242, 0.2886, 0.057], ["O", 0.6772, 0.7248, 0.646], ["O", 0.4131, 0.6689, 0.6487], ["O", 0.3568, 0.0978, 0.5251], ["Ga", 0.1141, 0.8707, 0.8889], ["Ga", 0.2664, 0.6112, 0.4665], ["O", 0.2279, 0.9484, 0.3718], ["O", 0.786, 0.8794, 0.7599], ["O", 0.5837, 0.4965, 0.0561], ["O", 0.1081, 0.7277, 0.9707], ["Ga", 0.7749, 0.3976, 0.2979], ["Ga", 0.569, 0.2075, 0.0321], ["O", 0.3769, 0.7261, 0.4122], ["O", 0.9813, 0.3819, 0.7089], ["O", 0.9812, 0.2254, 0.5217], ["O", 0.2872, 0.4527, 0.1494], ["O", 0.0123, 0.4833, 0.946], ["O", 0.1468, 0.6082, 0.3562], ["O", 0.7571, 0.918, 0.4777], ["Ga", 0.9872, 0.0594, 0.5286], ["Hf", 0.4567, 0.5983, 0.8142], ["O", 0.7874, 0.5005, 0.6214], ["O", 0.3827, 0.2884, 0.6608], ["O", 0.9763, 0.2702, 0.0265], ["O", 0.547, 0.12, 0.3995], ["O", 0.852, 0.2511, 0.3219], ["O", 0.9375, 0.2012, 0.8236], ["Hf", 0.3649, 0.0746, 0.3504], ["Ga", 0.0262, 0.7414, 0.6176], ["Ga", 0.4175, 0.4567, 0.0425], ["Hf", 0.3526, 0.2615, 0.8507], ["O", 0.8107, 0.6085, 0.0476], ["Ga", 0.5288, 0.5417, 0.3512], ["O", 0.6405, 0.2122, 0.1881], ["Ga", 0.3944, 0.4289, 0.5916], ["O", 0.2364, 0.4912, 0.5857], ["O", 0.3438, 0.0949, 0.7672], ["O", 0.2567, 0.7138, 0.1669], ["O", 0.2127, 0.2669, 0.9817], ["O", 0.5993, 0.6866, 0.8864], ["O", 0.9987, 0.9825, 0.9041], ["O", 0.4115, 0.6245, 0.003], ["Hf", 0.0642, 0.3176, 0.8777], ["O", 0.526, 0.2119, 0.8649], ["Ga", 0.8096, 0.7375, 0.1508], ["Ga", 0.2688, 0.7573, 0.6972], ["Ga", 0.076, 0.4566, 0.5883], ["Ga", 0.279, 0.7346, 0.0024], ["O", 0.8732, 0.0694, 0.647], ["O", 0.8853, 0.673, 0.8269], ["O", 0.9547, 0.0158, 0.3638], ["Ga", 0.1841, 0.5721, 0.2016], ["Ga", 0.6767, 0.4182, 0.711], ["O", 0.0293, 0.5891, 0.6722], ["Ga", 0.84, 0.1961, 0.9705], ["O", 0.5921, 0.0254, 0.6896], ["Ga", 0.9735, 0.5935, 0.3462], ["O", 0.1398, 0.0602, 0.5915], ["O", 0.0204, 0.5699, 0.1724], ["O", 0.0178, 0.8857, 0.5277], ["Ga", 0.0221, 0.2851, 0.3662], ["Ga", 0.735, 0.4547, 0.01], ["O", 0.5302, 0.4797, 0.6863], ["Ga", 0.9614, 0.6532, 0.9786], ["O", 0.3051, 0.6914, 0.837], ["O", 0.3276, 0.8928, 0.6302], ["Hf", 0.2484, 0.2675, 0.1656], ["O", 0.6123, 0.6439, 0.4469], ["O", 0.5412, 0.8921, 0.5294], ["O", 0.3885, 0.4403, 0.8735], ["O", 0.655, 0.7844, 0.1272], ["Ga", 0.7349, 0.7292, 0.8054], ["O", 0.5206, 0.0436, 0.0466], ["O", 0.2653, 0.9, 0.9516], ["O", 0.4755, 0.9274, 0.2987], ["Ga", 0.1953, 0.9138, 0.5297], ["O", 0.4943, 0.6348, 0.225], ["Ga", 0.5783, 0.9294, 0.1523], ["Ga", 0.103, 0.0215, 0.2866], ["O", 0.8158, 0.5384, 0.3645], ["O", 0.4024, 0.493, 0.4415], ["O", 0.186, 0.7339, 0.5521], ["Ga", 0.5609, 0.6631, 0.0674], ["O", 0.0892, 0.3489, 0.217], ["O", 0.7072, 0.2888, 0.98], ["O", 0.614, 0.3993, 0.3413], ["O", 0.0184, 0.4379, 0.4375], ["Ga", 0.8912, 0.2403, 0.6645]]}, "structure_after_r2scan": {"lattice_angstrom": [[10.859, 0.434, -0.204], [0.434, 11.394, -0.265], [-0.204, -0.265, 11.894]], "sites_fractional": [["O", 0.8947, 0.8049, 0.0482], ["O", 0.7921, 0.1007, 0.8689], ["O", 0.7037, 0.9719, 0.2657], ["O", 0.8285, 0.4077, 0.1413], ["Ga", 0.5457, 0.2622, 0.2962], ["O", 0.3974, 0.847, 0.1352], ["Ga", 0.7012, 0.9214, 0.6328], ["O", 0.7595, 0.466, 0.8549], ["Ga", 0.4221, 0.0433, 0.6278], ["O", 0.1411, 0.1496, 0.3442], ["O", 0.7233, 0.265, 0.7049], ["O", 0.3742, 0.2663, 0.2869], ["Ga", 0.3392, 0.9873, 0.0588], ["O", 0.9204, 0.6805, 0.4927], ["Ga", 0.5356, 0.7451, 0.5353], ["O", 0.8636, 0.7382, 0.2859], ["Ga", 0.9905, 0.4198, 0.0999], ["Ga", 0.89, 0.9662, 0.8051], ["Ga", 0.1981, 0.1776, 0.6169], ["Ga", 0.6531, 0.1496, 0.7854], ["Ga", 0.8741, 0.8739, 0.371], ["O", 0.8616, 0.0723, 0.0952], ["Ga", 0.8949, 0.5247, 0.7573], ["Ga", 0.8033, 0.1046, 0.2392], ["O", 0.0313, 0.8379, 0.7249], ["Ga", 0.6113, 0.9902, 0.4049], ["Ga", 0.7833, 0.5984, 0.5147], ["O", 0.113, 0.9359, 0.137], ["Ga", 0.9699, 0.9413, 0.0567], ["O", 0.2018, 0.3433, 0.7452], ["O", 0.2849, 0.0996, 0.1646], ["Ga", 0.3614, 0.7962, 0.2894], ["O", 0.4486, 0.309, 0.0767], ["O", 0.7004, 0.7478, 0.6295], ["O", 0.4499, 0.705, 0.6574], ["O", 0.3316, 0.1258, 0.5129], ["Ga", 0.1303, 0.8287, 0.8592], ["Ga", 0.2776, 0.6082, 0.4709], ["O", 0.2372, 0.9302, 0.3554], ["O", 0.7423, 0.8911, 0.7948], ["O", 0.579, 0.5213, 0.0647], ["O", 0.1123, 0.7163, 0.9681], ["Ga", 0.7919, 0.3868, 0.2861], ["Ga", 0.5706, 0.1959, 0.0392], ["O", 0.3836, 0.7276, 0.4332], ["O", 0.9651, 0.3758, 0.7315], ["O", 0.9003, 0.1893, 0.5285], ["O", 0.2928, 0.469, 0.1338], ["O", 0.0225, 0.4809, 0.9554], ["O", 0.1493, 0.5759, 0.3691], ["O", 0.7672, 0.9484, 0.477], ["Ga", 0.9383, 0.0259, 0.5448], ["Hf", 0.4375, 0.619, 0.8158], ["O", 0.7781, 0.5047, 0.6349], ["O", 0.4432, 0.2974, 0.6652], ["O", 0.9737, 0.2684, 0.9983], ["O", 0.5389, 0.1432, 0.3986], ["O", 0.875, 0.2424, 0.3144], ["O", 0.0209, 0.1679, 0.7724], ["Hf", 0.346, 0.1047, 0.3473], ["Ga", 0.0268, 0.7228, 0.6117], ["Ga", 0.4216, 0.4684, 0.0336], ["Hf", 0.3712, 0.2778, 0.8155], ["O", 0.8131, 0.603, 0.0425], ["Ga", 0.5317, 0.5484, 0.3509], ["O", 0.6532, 0.1927, 0.1911], ["Ga", 0.423, 0.4303, 0.5898], ["O", 0.2682, 0.5135, 0.5992], ["O", 0.3118, 0.1269, 0.7312], ["O", 0.2332, 0.719, 0.2019], ["O", 0.2412, 0.2632, 0.9527], ["O", 0.5865, 0.6896, 0.865], ["O", 0.0135, 0.9547, 0.911], ["O", 0.3866, 0.6509, 0.9981], ["Hf", 0.0733, 0.305, 0.8698], ["O", 0.5227, 0.1834, 0.8795], ["Ga", 0.7986, 0.732, 0.1392], ["Ga", 0.2996, 0.7829, 0.6653], ["Ga", 0.1271, 0.4378, 0.6357], ["Ga", 0.2541, 0.7603, 0.0533], ["O", 0.8435, 0.0225, 0.6662], ["O", 0.8766, 0.6702, 0.8294], ["O", 0.9358, 0.0069, 0.31], ["Ga", 0.1859, 0.5687, 0.2139], ["Ga", 0.6753, 0.4231, 0.7257], ["O", 0.0324, 0.5732, 0.6722], ["Ga", 0.837, 0.1907, 0.9922], ["O", 0.5835, 0.0495, 0.6801], ["Ga", 0.97, 0.6044, 0.3411], ["O", 0.1058, 0.0565, 0.5622], ["O", 0.0171, 0.5691, 0.1856], ["O", 0.006, 0.8822, 0.4797], ["Ga", 0.0122, 0.2313, 0.4216], ["Ga", 0.7298, 0.4594, 0.0103], ["O", 0.529, 0.5027, 0.6958], ["Ga", 0.9596, 0.6479, 0.9735], ["O", 0.2692, 0.724, 0.7974], ["O", 0.3126, 0.923, 0.6091], ["Hf", 0.271, 0.2799, 0.131], ["O", 0.6318, 0.6358, 0.4453], ["O", 0.5473, 0.9071, 0.5242], ["O", 0.4054, 0.4512, 0.8764], ["O", 0.6363, 0.788, 0.1225], ["Ga", 0.7175, 0.7363, 0.7934], ["O", 0.5069, 0.0387, 0.0625], ["O", 0.2637, 0.8922, 0.9549], ["O", 0.4684, 0.948, 0.309], ["Ga", 0.1794, 0.914, 0.5008], ["O", 0.4799, 0.6539, 0.2446], ["Ga", 0.5651, 0.9345, 0.1718], ["Ga", 0.1022, 0.0099, 0.2708], ["O", 0.8588, 0.4974, 0.3842], ["O", 0.4204, 0.4898, 0.4445], ["O", 0.1839, 0.7419, 0.5518], ["Ga", 0.5216, 0.6792, 0.0972], ["O", 0.1115, 0.3404, 0.1826], ["O", 0.6962, 0.2898, 0.9923], ["O", 0.6223, 0.4031, 0.318], ["O", 0.1156, 0.3062, 0.5334], ["Ga", 0.8936, 0.2334, 0.6825]]}, "run_times": ["r²SCAN and HSE06 on the channel's crystal in our DFT code (8 atoms): 55 s on 16 vCPUs (Intel Xeon).", "melt, quench and vibrations of the glass with PET-MAD, 6 runs (120 atoms): 2,593 to 2,874 s each on 4 vCPUs (AMD EPYC).", "r²SCAN relaxation of the glass in our DFT code, 6 runs (120 atoms): 208 to 909 s each on 16 vCPUs (AMD EPYC, Intel Xeon).", "levels of the glass in our DFT code, once with HSE06 and twice with dielectric-dependent PBE0, 6 runs (120 atoms): 415 to 1,217 s each on 16 vCPUs (AMD EPYC, Intel Xeon).", "melt and quench of the insulator on the channel with PET-MAD, 10 runs (257 atoms): 720 to 2,070 s each on 16 vCPUs (AMD EPYC, Intel Xeon).", "r²SCAN relaxation of the stack in our DFT code, 10 runs (257 atoms): 458 to 1,048 s each on 16 vCPUs (AMD EPYC, Intel Xeon)."]}